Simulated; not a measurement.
{"formula": "Fe2Se3S", "space_group": "Pm", "property": "elastic stiffness", "method": {"name": "r²SCAN, from the stresses under strains of about 1% with the atoms relaxed, at 0 K", "program": "dft", "known_error": "In our tests of r²SCAN on semiconductors and insulators without moments, the bulk modulus was typically 6% from the measured one (167 crystals), and the shear modulus 4%, mostly too high (57)."}, "notes": ["The constants are the independent ones, in Voigt's notation, with x along a and y in the plane of a and b.", "The first three moduli are a polycrystal's, as Hill's means of Reuss's and Voigt's bounds, and they give the sound speeds and the Debye temperature. The hydrostatic bulk modulus is a single crystal's, in the limit of zero pressure. The minimum conductivity is Cahill's estimate of what vibrations alone would carry in the same solid fully disordered, at high temperature, and isn't the crystal's.", "An elastically stable crystal can still have unstable vibrations."], "structure": {"cell": {"a": 4.704, "b": 3.534, "c": 5.674, "beta": 91.01}, "sites": [["Fe", "1a", 0, 0, 0], ["Fe", "1b", 0.4848, 0.5, 0.4875], ["Se", "1a", 0.2013, 0, 0.6242], ["Se", "1a", 0.7759, 0, 0.3632], ["Se", "1b", 0.6998, 0.5, 0.869], ["S", "1b", 0.2789, 0.5, 0.1254]], "relaxed_in": "r²SCAN", "starting_structure": "a calculated one from the Open Quantum Materials Database"}, "values": {"bulk_modulus_GPa": 131, "shear_modulus_GPa": 107, "young_modulus_GPa": 252, "poisson_ratio": 0.18, "elastically_stable": true, "elastic_constants_GPa": {"C11": 259, "C12": 85.3, "C13": 41.7, "C22": 258, "C23": 39.2, "C33": 329, "C44": 83.4, "C55": 120, "C66": 116, "C15": 3.8, "C25": -0.8, "C35": -3.8, "C46": -0.9}, "density_g_per_cm3": 6.7, "hydrostatic_bulk_modulus_GPa": 131, "bulk_modulus_bounds_GPa": [131, 131], "shear_modulus_bounds_GPa": [105, 109], "universal_anisotropy_index": 0.21, "bulk_over_shear_modulus": 1.22, "young_moduli_along_x_y_z_GPa": [228, 228, 319], "linear_compressibilities_along_x_y_z_per_TPa": [2.6, 2.65, 2.39], "longitudinal_sound_speed_km_per_s": 6.39, "transverse_sound_speed_km_per_s": 4.0, "mean_sound_speed_km_per_s": 4.4, "debye_temperature_K": 523, "minimum_lattice_thermal_conductivity_W_per_m_K": 1.3}, "ground_state": {"method": "r²SCAN", "program": "dft", "energy_above_hull_meV_per_atom": 38, "magnetic_order": "none"}, "notes_on_the_results": {"notes": ["The remaining notes are on the crystal's structure and ground state.", "At its size, the gap in r²SCAN is typically 20 to 40% too narrow, by our tests, and can be under half the real one."]}, "run_times": {"this_property": ["r²SCAN relaxation in a fixed cell for the elastic constants, 8 runs (6 atoms, 560 k-points): from 20 s (4 steps) to 78 s (5 steps) on 16 vCPUs (AMD EPYC), summing to 4.7 min."]}}